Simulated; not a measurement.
{"formula": "GdB6", "space_group": "Pm-3m", "property": "the elastic constants, and the bulk, shear and Young's moduli", "method": {"name": "small strains, starting from the crystal as relaxed in PBEsol", "program": "our DFT code", "run_in": "PBEsol", "as_run": ["Our DFT code strained the relaxed crystal, in PBEsol."], "in_general": "The cell is strained slightly along each independent direction, its atoms are relaxed, and the elastic constants are read from the stresses, in the ground state's own method and magnetic order. The moduli are Hill's means for a dense polycrystal at 0 K. They say how a perfect crystal gives at first, and nothing of when it yields or breaks. Our DFT code, VASP or ABINIT gives the forces and stresses, and our own scripts fit the constants to them. Outside our DFT code they also relax the atoms, and they correct VASP's stress for its cutoff."}, "notes": ["Our DFT code strained the relaxed crystal, in PBEsol."], "caution": "Some of these results are doubtful; see the notes after them.", "values": {"bulk_modulus_in_GPa": 174, "shear_modulus_in_GPa": 97, "Young's_modulus_in_GPa": 246}, "structure": {"cell": {"a": 4.087}, "sites": [["Gd", "1a", 0, 0, 0], ["B", "6f", 0.199, 0.5, 0.5]], "relaxed_in": "PBEsol", "starting_structure": "a measured one from the Crystallography Open Database"}, "notes_on_the_results": {"notes": ["Elastic constants in GPa (atoms relaxed under strains of about 2%, averaged over magnetic domains): C₁₁ = 479, C₁₂ = 22.2, C₄₄ = 50.0.", "A polycrystal, by Hill's mean: bulk modulus 174 GPa, shear modulus 97.0 GPa, Young's modulus 246 GPa, Poisson's ratio 0.27. The crystal is so anisotropic that the mean is only a rough guide, since Reuss's and Voigt's bounds put the shear modulus between 72.7 and 121 GPa."]}, "run_times": {"this_calculation": ["Our DFT code, PBEsol relaxation in a fixed cell for the elastic constants, 5 runs (14 atoms, 2,448 k-points, spin-polarised): from 64 s (3 steps) to 4.1 min (5 steps) on 16 vCPUs, summing to 11 min."]}}